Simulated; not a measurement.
{"formula": "Ca2MgCu4", "space_group": "I4/mcm", "property": "Bader charges", "method": {"name": "r²SCAN, with Bader's analysis of the density", "program": "our DFT code", "known_error": "In our tests on over 100 crystals, our DFT code's and VASP's mean charges of an element differed by 0.01 e in the median, and by about 0.3 e at most, in perchlorates, where our DFT code's match a calculation with all the electrons."}, "notes": ["A Bader charge is not an oxidation state: in a salt it's usually smaller, and in an alloy it also counts how the atoms share the space.", "Our own script averages the atoms' charges, and gives any maximum of the density on a bond between two like atoms of a non-metal or metalloid to those atoms.", "Electrons between the atoms, as in an electride, count as an atom's unless the density has a maximum there."], "structure": {"cell": {"a": 7.47, "c": 10.271}, "sites": [["Ca", "8h", 0.1636, 0.6636, 0], ["Mg", "4a", 0, 0, 0.25], ["Cu", "16l", 0.1461, 0.6461, 0.2931]], "relaxed_in": "r²SCAN", "starting_structure": "a calculated one from the Alexandria database"}, "values": {"mean_charges_e": {"Ca": 1.33, "Mg": 1.39, "Cu": -1.02}, "mean_basin_volumes_Å3": {"Ca": 15.7, "Mg": 10.4, "Cu": 25.4}}, "ground_state": {"method": "r²SCAN", "program": "our DFT code", "energy_above_hull_meV_per_atom": 71, "magnetic_order": "none"}, "run_times": {"this_property": ["Our DFT code, r²SCAN single point with Bader charges (14 atoms, 7×7×7 k-mesh): 74 s on 4 vCPUs (Intel Xeon)."]}}